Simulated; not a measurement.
{"formula": "AlTaO4", "space_group": "Pbcn", "property": "dielectric response", "method": {"name": "r²SCAN perturbation theory, at 0 K", "program": "dft", "known_error": "In our tests against measurements, in r²SCAN, electronic permittivities under 5, in transition metals' compounds, were typically 10% off (4 crystals), and static ones from 20 to 40 were 16% off (20, mostly measured at room temperature)."}, "notes": ["The indices and the reflectance, at normal incidence, hold well below the gap and above the vibrations, and the polarisability is by Clausius and Mossotti's relation. A single permittivity is a mean over directions, and the single index and the reflectance follow from the mean electronic permittivity. The principal indices are listed lowest first, and the birefringence is their spread.", "Tensors have x along a and y in the plane of a and b, and a Born tensor is that of the atom at its site's listed position, with a row for each direction of the field. An element's sites are numbered in the structure's order.", "The listed frequencies are harmonic, at Γ and transverse, with each degenerate set given once. Stability away from Γ wasn't calculated.", "The values leave out spin–orbit coupling.", "The remaining notes are on the crystal's structure and ground state.", "In a wide-gap oxide of Ti, V, Nb, Ta, Mo or W, the gap in r²SCAN is typically 0 to 15% below the measured edge of absorption, by our tests."], "structure": {"cell": {"a": 4.473, "b": 11.287, "c": 4.758}, "sites": [["Al", "4c", 0, 0.0652, 0.25], ["Ta", "4c", 0, 0.3319, 0.25], ["O", "8d", 0.2261, 0.1873, 0.081], ["O", "8d", 0.2329, 0.0574, 0.577]], "relaxed_in": "r²SCAN", "starting_structure": "a measured one from the Crystallography Open Database"}, "values": {"static_permittivity": 33.0, "electronic_permittivity": 4.5, "ionic_permittivity": 28.5, "refractive_index": 2.12, "principal_refractive_indices": [2.064, 2.117, 2.179], "birefringence": 0.115, "reflectance_below_the_gap": 0.129, "electronic_polarisability_Å3_per_formula_unit": 7.72, "static_permittivity_tensor": [[45.8, 0, 0], [0, 16.7, 0], [0, 0, 36.4]], "electronic_permittivity_tensor": [[4.75, 0, 0], [0, 4.26, 0], [0, 0, 4.48]], "born_charges_e": [{"site": "Al", "mean": 3.55, "tensor": [[3.6, 0, 0.15], [0, 3.74, 0], [0.27, 0, 3.3]]}, {"site": "Ta", "mean": 6.68, "tensor": [[7.21, 0, 0.33], [0, 5.95, 0], [-0.09, 0, 6.88]]}, {"site": "O1", "mean": -2.68, "tensor": [[-2.81, 0.81, 1.55], [0.45, -2.22, -0.46], [1.48, -0.6, -3.0]]}, {"site": "O2", "mean": -2.44, "tensor": [[-2.6, -1.14, -0.71], [-1.12, -2.63, -0.53], [-0.76, -0.51, -2.08]]}], "infrared_active_frequencies_cm-1": [109, 132, 178, 200, 276, 287, 296, 357, 357, 402, 410, 424, 437, 446, 456, 494, 506, 510, 542, 554, 599, 618, 621, 638, 845], "permittivity_that_each_adds": [3.74, 1.49, 9.09, 3.98, 0.06, 0.42, 1.92, 0.78, 0.76, 0.47, 1.1, 0.09, 1.63, 1.17, 0.01, 0.07, 0.51, 0.37, 0.0, 0.04, 0.09, 0.23, 0.29, 0.13, 0.01], "other_optical_frequencies_cm-1": [90, 116, 155, 164, 170, 178, 191, 211, 258, 286, 296, 336, 341, 344, 358, 365, 386, 416, 421, 422, 440, 442, 452, 455, 468, 472, 481, 499, 522, 537, 539, 541, 543, 552, 593, 607, 629, 645, 744, 746, 791, 843, 855, 870], "highest_polar_longitudinal_frequency_cm-1": 867}, "ground_state": {"method": "r²SCAN", "program": "dft", "energy_above_hull_meV_per_atom": 0, "magnetic_order": "none"}, "notes_on_the_results": {"notes": ["Of the 28.5 that the ions add to the mean permittivity, 9.09 comes from the vibration at 178 cm⁻¹ (kinetic energy 55% O and 43% Ta), 3.98 from that at 200 cm⁻¹ (43% Ta, 42% O and 15% Al) and 3.74 from that at 109 cm⁻¹ (59% Ta, 23% O and 18% Al). The polar vibrations' mean frequency, weighted by what each adds and taken over inverse squares, is 182 cm⁻¹.", "The lowest optical vibration's kinetic energy is 95% Ta, and the highest one's 99% O.", "The structure's symmetry forbids piezoelectricity."]}, "run_times": {"this_property": ["r²SCAN DFPT Γ-point phonons, permittivity and Born charges with their ground state (24 atoms, 40 k-points, 192-point k-mesh for the field's response in a reduced basis): 2.5 min on 16 vCPUs (AMD EPYC)."]}}